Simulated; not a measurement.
{"series": "The ions of MoCl₄₋ₙ(NMe2)ₙ, in the gas", "what_changes": "the number of Cl ligands that NMe2 replaces, n", "about": "These values are gathered from the members' own records, and the series may have further members that aren't given here. A pair of members is compared in the methods that have both. The methods disagree on it if two put it in opposite orders, each by more than any stated margin, and it's otherwise too close to tell if one is within that margin. Signs are counted likewise. A percentage is null where the mean size is within the margin. Agreement between methods doesn't show that they're right.", "quantities": [{"quantity": "the vertical ionisation energy, in eV", "methods_and_checks": ["Single points in PySCF, in a triple-zeta basis with diffuse functions (quadruple zeta for CCSD(T)), on ωB97X-D3(BJ) structures, with a shared spin–orbit shift and, unless the value is vertical, zero-point energy. A member may never have been made. The check that follows covers only the members that are marked as within it. On 24 measured vertical ionisation energies of transition metals' compounds (d⁰ and d¹⁰ halides and oxides, metallocenes and two carbonyls), ωB97M-V is off by a mean of 0.22 eV (2.3%), which passes the limit of 5% that was set beforehand, as do its trends."], "members": [{"member": "MoCl4", "ωB97M-V": 9.15, "PBE0-D3(BJ)": 8.98, "r²SCAN-D4": 8.7, "B2GP-PLYP-D3(BJ)": 8.69, "CCSD(T)": 8.89}, {"member": "MoCl3(NMe2)", "note": "In the reference determinant of B2GP-PLYP-D3(BJ), MoCl3(NMe2)⁺ at the neutral's structure is a mixture of spins (⟨S²⟩ is 1.16, against 0.75 for a pure doublet), which makes B2GP-PLYP-D3(BJ) less sure.", "ωB97M-V": 7.96, "PBE0-D3(BJ)": 7.75, "r²SCAN-D4": 7.48, "B2GP-PLYP-D3(BJ)": 7.92, "CCSD(T)": 7.72}, {"member": "Mo(NMe2)4", "note": "ωB97M-V lies 0.31 eV outside the other functionals' range for this value, so the main value is unsure. In smaller compounds of transition metals where it did so, CCSD(T) usually lay towards the others.", "ωB97M-V": 5.42, "PBE0-D3(BJ)": 5.11, "r²SCAN-D4": 4.87, "B2GP-PLYP-D3(BJ)": 5.0}], "agreement": {"margin": 0.05, "all methods": {"on_each_member's_sign": {"agree": 3, "disagree": 0}, "on_each_pair's_order": {"agree": 3, "disagree": 0}}, "PBE0-D3(BJ) against ωB97M-V": {"on_each_member's_sign": {"agree": 3, "disagree": 0}, "on_each_pair's_order": {"agree": 3, "disagree": 0}, "mean_difference": -0.23, "mean_absolute_difference_as_percent_of_the_mean_size": 3.1, "mean_absolute_difference_in_changes_between_members_as_percent_of_their_mean_size": 3.8}, "r²SCAN-D4 against ωB97M-V": {"on_each_member's_sign": {"agree": 3, "disagree": 0}, "on_each_pair's_order": {"agree": 3, "disagree": 0}, "mean_difference": -0.493, "mean_absolute_difference_as_percent_of_the_mean_size": 6.6, "mean_absolute_difference_in_changes_between_members_as_percent_of_their_mean_size": 2.7}, "B2GP-PLYP-D3(BJ) against ωB97M-V": {"on_each_member's_sign": {"agree": 3, "disagree": 0}, "on_each_pair's_order": {"agree": 3, "disagree": 0}, "mean_difference": -0.307, "mean_absolute_difference_as_percent_of_the_mean_size": 4.1, "mean_absolute_difference_in_changes_between_members_as_percent_of_their_mean_size": 11.3}, "CCSD(T) against ωB97M-V": {"on_each_member's_sign": {"agree": 2, "disagree": 0}, "on_each_pair's_order": {"agree": 1, "disagree": 0}, "mean_difference": -0.25, "mean_absolute_difference_as_percent_of_the_mean_size": 2.9, "mean_absolute_difference_in_changes_between_members_as_percent_of_their_mean_size": 1.7}}}, {"quantity": "the adiabatic ionisation energy, in eV", "methods_and_checks": ["Single points in PySCF, in a triple-zeta basis with diffuse functions (quadruple zeta for CCSD(T)), on ωB97X-D3(BJ) structures, with a shared spin–orbit shift and, unless the value is vertical, zero-point energy. A member may never have been made. Each ion has the lowest form that any start reached. Other isomers weren't searched for, and may lie lower. The check that follows covers only the members that are marked as within it. On 23 measured adiabatic ionisation energies of transition metals' compounds (small oxides, carbonyls, Cp compounds and three monofluorides), ωB97M-V is off by a mean of 0.22 eV (2.9%), which passes the limit of 5% that was set beforehand, as do its trends."], "members": [{"member": "MoCl4", "ωB97M-V": 8.97, "PBE0-D3(BJ)": 8.8, "r²SCAN-D4": 8.61, "B2GP-PLYP-D3(BJ)": 8.61, "CCSD(T)": 8.79}, {"member": "MoCl3(NMe2)", "note": "In the reference determinant of B2GP-PLYP-D3(BJ), MoCl3(NMe2)⁺ is a mixture of spins (⟨S²⟩ is 1.00, against 0.75 for a pure doublet), which makes B2GP-PLYP-D3(BJ) less sure.", "ωB97M-V": 7.64, "PBE0-D3(BJ)": 7.44, "r²SCAN-D4": 7.25, "B2GP-PLYP-D3(BJ)": 7.48, "CCSD(T)": 7.45}, {"member": "Mo(NMe2)4", "ωB97M-V": 5.36, "PBE0-D3(BJ)": 5.09, "r²SCAN-D4": 4.89, "B2GP-PLYP-D3(BJ)": 4.99}], "agreement": {"margin": 0.05, "all methods": {"on_each_member's_sign": {"agree": 3, "disagree": 0}, "on_each_pair's_order": {"agree": 3, "disagree": 0}}, "PBE0-D3(BJ) against ωB97M-V": {"on_each_member's_sign": {"agree": 3, "disagree": 0}, "on_each_pair's_order": {"agree": 3, "disagree": 0}, "mean_difference": -0.213, "mean_absolute_difference_as_percent_of_the_mean_size": 2.9, "mean_absolute_difference_in_changes_between_members_as_percent_of_their_mean_size": 2.8}, "r²SCAN-D4 against ωB97M-V": {"on_each_member's_sign": {"agree": 3, "disagree": 0}, "on_each_pair's_order": {"agree": 3, "disagree": 0}, "mean_difference": -0.407, "mean_absolute_difference_as_percent_of_the_mean_size": 5.6, "mean_absolute_difference_in_changes_between_members_as_percent_of_their_mean_size": 3.0}, "B2GP-PLYP-D3(BJ) against ωB97M-V": {"on_each_member's_sign": {"agree": 3, "disagree": 0}, "on_each_pair's_order": {"agree": 3, "disagree": 0}, "mean_difference": -0.297, "mean_absolute_difference_as_percent_of_the_mean_size": 4.1, "mean_absolute_difference_in_changes_between_members_as_percent_of_their_mean_size": 5.8}, "CCSD(T) against ωB97M-V": {"on_each_member's_sign": {"agree": 2, "disagree": 0}, "on_each_pair's_order": {"agree": 1, "disagree": 0}, "mean_difference": -0.185, "mean_absolute_difference_as_percent_of_the_mean_size": 2.2, "mean_absolute_difference_in_changes_between_members_as_percent_of_their_mean_size": 0.8}}}, {"quantity": "the adiabatic electron affinity, in eV", "methods_and_checks": ["Single points in PySCF, in a triple-zeta basis with diffuse functions (quadruple zeta for CCSD(T)), on ωB97X-D3(BJ) structures, with a shared spin–orbit shift and, unless the value is vertical, zero-point energy. A member may never have been made. Each ion has the lowest form that any start reached. Other isomers weren't searched for, and may lie lower. The check that follows covers only the members that are marked as within it. On 36 measured adiabatic electron affinities of transition metals' compounds (mostly oxides and carbonyls, with only two halides), ωB97M-V is off by a mean of 0.20 eV (9.8%), which passes the limit of 12% that was set beforehand, as do its trends."], "members": [{"member": "MoCl4", "ωB97M-V": 2.92, "PBE0-D3(BJ)": 2.69, "r²SCAN-D4": 2.51, "B2GP-PLYP-D3(BJ)": 2.66, "CCSD(T)": 2.83}, {"member": "MoCl3(NMe2)", "ωB97M-V": 2.27, "PBE0-D3(BJ)": 2.07, "r²SCAN-D4": 1.94, "B2GP-PLYP-D3(BJ)": 2.0, "CCSD(T)": 2.19}, {"member": "Mo(NMe2)4", "note": "In ωB97M-V the anion lies above the neutral and a free electron, so it's at best metastable.", "ωB97M-V": -0.09, "PBE0-D3(BJ)": -0.21, "r²SCAN-D4": -0.16, "B2GP-PLYP-D3(BJ)": -0.41}], "agreement": {"margin": 0.05, "all methods": {"on_each_member's_sign": {"agree": 3, "disagree": 0}, "on_each_pair's_order": {"agree": 3, "disagree": 0}}, "PBE0-D3(BJ) against ωB97M-V": {"on_each_member's_sign": {"agree": 3, "disagree": 0}, "on_each_pair's_order": {"agree": 3, "disagree": 0}, "mean_difference": -0.183, "mean_absolute_difference_as_percent_of_the_mean_size": 10.4, "mean_absolute_difference_in_changes_between_members_as_percent_of_their_mean_size": 3.7}, "r²SCAN-D4 against ωB97M-V": {"on_each_member's_sign": {"agree": 3, "disagree": 0}, "on_each_pair's_order": {"agree": 3, "disagree": 0}, "mean_difference": -0.27, "mean_absolute_difference_as_percent_of_the_mean_size": 15.3, "mean_absolute_difference_in_changes_between_members_as_percent_of_their_mean_size": 11.3}, "B2GP-PLYP-D3(BJ) against ωB97M-V": {"on_each_member's_sign": {"agree": 3, "disagree": 0}, "on_each_pair's_order": {"agree": 3, "disagree": 0}, "mean_difference": -0.283, "mean_absolute_difference_as_percent_of_the_mean_size": 16.1, "mean_absolute_difference_in_changes_between_members_as_percent_of_their_mean_size": 2.0}, "CCSD(T) against ωB97M-V": {"on_each_member's_sign": {"agree": 2, "disagree": 0}, "on_each_pair's_order": {"agree": 1, "disagree": 0}, "mean_difference": -0.085, "mean_absolute_difference_as_percent_of_the_mean_size": 3.3, "mean_absolute_difference_in_changes_between_members_as_percent_of_their_mean_size": 1.5}}}, {"quantity": "the peak of the total cross section for ionisation by electrons, in Å²", "methods_and_checks": ["The binary-encounter-Bethe (BEB) model, on PySCF's Hartree–Fock orbitals with its threshold moved to DFT's ionisation energy, or on G₀W₀'s levels from ωB97X-D3(BJ). Both have core potentials beyond Ne. On 1 measured peak cross section of a transition metal's compound, BEB on Hartree–Fock's levels is off by 0.30 Å² (2.0%), but that is too few to judge."], "members": [{"member": "MoCl4", "BEB on Hartree–Fock's levels": 15.7, "BEB on G₀W₀'s levels": 18.2}, {"member": "MoCl3(NMe2)", "BEB on Hartree–Fock's levels": 20.3, "BEB on G₀W₀'s levels": 24.0}, {"member": "Mo(NMe2)4", "BEB on Hartree–Fock's levels": 37.5, "BEB on G₀W₀'s levels": 44.0}], "agreement": {"BEB on G₀W₀'s levels against BEB on Hartree–Fock's levels": {"on_each_member's_sign": {"agree": 3, "disagree": 0}, "on_each_pair's_order": {"agree": 3, "disagree": 0}, "mean_difference": 4.23, "mean_absolute_difference_as_percent_of_the_mean_size": 17.3, "mean_absolute_difference_in_changes_between_members_as_percent_of_their_mean_size": 18.3}}}, {"quantity": "the mean static electronic polarisability, in Å³", "methods_and_checks": ["ωB97M-V without its VV10 term, in PySCF, with all electrons in x2c-TZVPPall and diffuse functions. The polarisability is the electronic part alone, from the dipole in small static fields. The check that follows covers only the members that are marked as within it. On 16 measured polarisabilities (of hydrides, halides, three metallocenes and OsO4), ωB97M-V is off by a mean of 0.31 Å³ (3.6%), which passes the limit of 6% that was set beforehand, as do its trends."], "members": [{"member": "MoCl4", "ωB97M-V": 15.2}, {"member": "MoCl3(NMe2)", "ωB97M-V": 18.3}, {"member": "Mo(NMe2)4", "ωB97M-V": 28.5}]}]}